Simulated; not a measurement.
{"formula": "Na3Sr2US6", "space_group": "C2/m", "property": "Bader charges", "method": {"name": "r²SCAN+rVV10, with Bader's analysis of the density", "program": "our DFT code", "known_error": "In our tests on over 100 crystals, our DFT code's and VASP's mean charges of an element differed by 0.01 e in the median, and by about 0.3 e at most, in perchlorates, where our DFT code's match a calculation with all the electrons."}, "notes": ["A Bader charge is not an oxidation state: in a salt it's usually smaller, and in an alloy it also counts how the atoms share the space.", "Our own script averages the atoms' charges, and gives any maximum of the density on a bond between two like atoms of a non-metal or metalloid to those atoms.", "The values leave out spin–orbit coupling.", "The remaining notes are on the crystal's structure and ground state.", "A partly filled 5f shell has several states in r²SCAN, and a calculation can end in one that is up to 0.1 eV per atom above the lowest, with another gap and another ranking of the magnetic orders.", "The ground state's moments on uranium are the spins alone, without the orbital moments that spin–orbit coupling brings. The real moments on uranium, and their order, may be quite different, or they may vanish.", "r²SCAN puts the filled 5f levels of uranium too high and the empty ones too low, so the real gap may be much wider than r²SCAN's.", "With spin–orbit coupling a gap in r²SCAN+rVV10 is usually too narrow, so it needn't be nearer the real one than the gap without.", "r²SCAN+rVV10 can choose the wrong magnetic order, or give one to a crystal that really has none."], "structure": {"cell": {"a": 7.184, "b": 12.439, "c": 6.955, "beta": 110.47}, "sites": [["Na", "2a", 0, 0, 0], ["Na", "4g", 0, 0.3334, 0], ["Sr", "4h", 0, 0.167, 0.5], ["U", "2d", 0, 0.5, 0.5], ["S", "4i", 0.2775, 0, 0.7299], ["S", "8j", 0.2305, 0.3491, 0.7379]], "relaxed_in": "r²SCAN+rVV10", "starting_structure": "a calculated one from the Alexandria database"}, "values": {"mean_charges_e": {"Na": 0.86, "Sr": 1.51, "U": 2.2, "S": -1.3}, "mean_basin_volumes_Å3": {"Na": 9.6, "Sr": 18.4, "U": 18.4, "S": 34.5}}, "ground_state": {"method": "r²SCAN+rVV10", "program": "our DFT code", "energy_above_hull_meV_per_atom": 0, "magnetic_order": "antiferromagnetic"}, "run_times": {"this_property": ["Our DFT code, r²SCAN+rVV10 single point with Bader charges (24 atoms, 80 k-points, spin-polarised): 44 s on 16 vCPUs (AMD EPYC)."]}}